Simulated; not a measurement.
{"formula": "YBi(PO4)2", "space_group": "I-4m2", "property": "Seebeck coefficient against doping and temperature", "of": {"carriers": "holes"}, "method": {"name": "Boltzmann equation at a constant relaxation time, on HSE06's bands with spin–orbit coupling, as our own script fitted them to its levels and r²SCAN's", "program": "The DFT code and BoltzTraP2 26.3.1", "known_error": "In our only tests with gaps over 1 eV in r²SCAN, on three oxides and TiCoSb, whose gaps reach 2.2 eV, it fell short of all 14 measured coefficients, typically by a third."}, "notes": ["BoltzTraP2 interpolated the bands from 179 k-points that symmetry leaves distinct, and misses further points near the edges by about 1 meV.", "Each mass is that of one parabolic band with as many holes and the same conductivity or Seebeck coefficient.", "While one sign of carrier conducts, the coefficient depends on how the relaxation time changes with energy, and not on its length. The second set of values has scattering in proportion to the density of states, which in doped crystals missed measurements by more, nearly always falling short, and sometimes had the wrong sign.", "The highest power factor is sought among the dopings of 10¹⁷ to 10²¹ per cm³ that give the coefficient the carriers' own sign, and leave the Fermi level within 0.5 eV of the gap.", "Doping only moves the Fermi level in the static crystal's bands, which is crude at 10²¹ per cm³. Phonon drag and polarons are left out, and whether the crystal can be so doped or so heated isn't calculated.", "The remaining notes are on the crystal's structure and ground state.", "With spin–orbit coupling a gap in r²SCAN is usually too narrow, so it needn't be nearer the real one than the gap without."], "caution": "Some of these results are doubtful; see the notes after them.", "structure": {"cell": {"a": 7.015, "c": 6.11}, "sites": [["Y", "2a", 0, 0, 0], ["Bi", "2c", 0, 0.5, 0.25], ["P", "2b", 0, 0, 0.5], ["P", "2d", 0, 0.5, 0.75], ["O", "8i", 0.1696, 0, 0.6606], ["O", "8i", 0.3247, 0, 0.0966]], "relaxed_in": "r²SCAN", "starting_structure": "a calculated one, made by putting other elements into a structure from the Materials Project or the Crystallography Open Database and relaxing it with the learned potential PET-OMat"}, "values": {"net_doping_per_cm3": [1e+18, 1e+19, 1e+20, 1e+21], "seebeck_coefficient_microvolt_per_K": {"300 K": [590, 393, 206, 57], "600 K": [676, 478, 282, 102], "900 K": [720, 522, 324, 136]}, "seebeck_coefficient_with_scattering_by_density_of_states_microvolt_per_K": {"300 K": [526, 330, 152, 44], "600 K": [630, 432, 240, 79], "900 K": [681, 483, 287, 106]}, "seebeck_coefficient_by_axis_microvolt_per_K": {"a": {"300 K": [592, 395, 208, 57], "600 K": [678, 480, 284, 103], "900 K": [721, 523, 325, 136]}, "c": {"300 K": [535, 337, 143, -7], "600 K": [598, 400, 202, 19], "900 K": [639, 441, 243, 60]}}, "conductivity_over_relaxation_time_1e18_per_ohm_m_s": {"300 K": [0.033, 0.33, 3.2, 27], "600 K": [0.029, 0.29, 2.9, 26], "900 K": [0.027, 0.27, 2.6, 24]}, "conductivity_over_relaxation_time_by_axis_1e18_per_ohm_m_s": {"a": {"300 K": [0.048, 0.47, 4.7, 41], "600 K": [0.043, 0.43, 4.3, 38], "900 K": [0.04, 0.4, 3.9, 35]}, "c": {"300 K": [0.0032, 0.031, 0.26, 0.63], "600 K": [0.0016, 0.016, 0.15, 0.56], "900 K": [0.001, 0.01, 0.094, 0.47]}}, "fermi_level_below_the_valence_band_top_eV": {"300 K": [-0.11, -0.05, 0.02, 0.15], "600 K": [-0.28, -0.16, -0.04, 0.14], "900 K": [-0.47, -0.29, -0.11, 0.12]}, "conductivity_mass_in_electron_masses": {"300 K": [0.86, 0.86, 0.88, 1.0], "600 K": [0.96, 0.96, 0.97, 1.1], "900 K": [1.1, 1.1, 1.1, 1.2]}, "seebeck_mass_in_electron_masses": {"300 K": [2.1, 2.1, 2.2, 1.9], "600 K": [2.1, 2.1, 2.1, 1.8], "900 K": [1.9, 1.9, 1.9, 1.8]}, "highest_power_factor_over_relaxation_time_1e10_W_per_m_K2_s": {"300 K": 15, "600 K": 32, "900 K": 46}, "doping_at_that_power_factor_per_cm3": {"300 K": 2e+20, "600 K": 4e+20, "900 K": 6e+20}, "seebeck_coefficient_at_that_power_factor_microvolt_per_K": {"300 K": 143, "600 K": 164, "900 K": 171}, "gap_of_these_bands_eV": 4.96}, "ground_state": {"method": "r²SCAN", "program": "dft", "energy_above_hull_meV_per_atom": 22, "magnetic_order": "none"}, "notes_on_the_results": {"notes": ["The bands are r²SCAN's, corrected by a fit to HSE06's own levels at 52 k-points. Near the edges the fit misses a point that is left out of it by about 3 meV, on average.", "The bands have a gap of 4.96 eV, against a gap of 4.18 eV in r²SCAN with spin–orbit coupling.", "Within 0.3 eV of their top, the valence bands have maxima at the zone-boundary point k = (0.5, 0.5, 0) (2 valleys). Here k is in the reciprocal axes of the conventional cell. Valleys with a barrier of under 15 meV between them count as one.", "The values without an axis are for grains of all orientations side by side. It can conduct under 5% as well along c as it does at best, so the coefficient there is of little use.", "The remaining notes are on the crystal's structure and ground state.", "Without spin–orbit coupling, a wide gap in r²SCAN of an oxide of Bi is typically within about 10% of the measured edge of absorption."]}, "run_times": {"this_property": ["r²SCAN+SOC single point with band energies, 4 runs (12 atoms, 4×4×4 k-mesh): from 7 s (bands at 31 k-points) to 35 s (bands at 122 k-points) on 16 vCPUs, summing to 69 s.", "r²SCAN+SOC single point with band energies (12 atoms, 4×4×4 k-mesh, bands at 6 k-points): 33 s on 4 vCPUs (Intel Xeon).", "Gaussian-process model of a hybrid's correction to the bands, 3 runs: 1 to 2 s each on 4 vCPUs (AMD EPYC), summing to 4 s.", "HSE06+SOC single point with band energies, 2 runs (12 atoms, 3×3×3 k-mesh, light settings): 55 s (bands at 20 k-points) and 1.9 min (bands at 26 k-points) on 16 vCPUs.", "BoltzTraP2, band interpolation and Boltzmann transport (12 atoms, 10 bands, 179 irreducible k-points): 5 s on 4 vCPUs (AMD EPYC).", "BoltzTraP2, band interpolation and search for valleys (12 atoms, 10 bands, 179 irreducible k-points): 3 s on 4 vCPUs (AMD EPYC).", "Together these used 67 vCPU-minutes."]}}